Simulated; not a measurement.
{"formula": "La2Ir9B6", "space_group": "P6/mmm", "property": "orbital make-up of the electronic states", "method": {"name": "r²SCAN, with Löwdin's projections of the states", "program": "our DFT code", "known_error": "In our tests on 61 crystals, our DFT code and VASP agreed within 0.05 eV on a centre and 1 point on a share nine times in ten, but another choice of orbitals often changes a share by 10 to 60% of itself, and typically moves a centre by 0.1 eV, or by 0.3 for an early metal's d and 0.7 for a metal's p."}, "notes": ["Our DFT code projects the states on free atoms' orbitals, made orthogonal by Löwdin's method, and our own script averages over energy, so counts and shares are approximate.", "A shell's centre is the mean energy of the middle 80% of its filled states, over all its element's atoms, and its marks are the means around their 10% and 90% points. Its count includes its share of the bonds, so a formally empty shell has one too.", "Energies are from the Fermi level, and states are counted down to −12 eV, or −17 for La 5d and B 2p. A shell may have gaps between its marks, so its centre is a mean and needn't be a level. Weight in a distant band can pull a mark far out, and the centre too.", "Densities of states are of both spins, and are converged to about 5%, except beside narrow peaks and in dips. Those at the Fermi level are averaged over about 0.1 eV, so beside a steep edge they take in its tail.", "The rest of the states lies in shells that aren't named, such as most elements' outer s, or in no orbital, as between the atoms. Most metals' empty p shells aren't projected on, so their neighbours' counts and shares take in part of that weight.", "The d shell of La is wide enough to take in part of the neighbours' states, so its weight in the filled states and at the Fermi level can be too high.", "The f shell of La is empty in the free atom, so its count is mixed in from other states, and its weight in the filled states and at the Fermi level depends much on the projection.", "These states are calculated without spin–orbit coupling, which would split Ir 5d."], "structure": {"cell": {"a": 5.692, "c": 8.584}, "sites": [["La", "2e", 0, 0, 0.2054], ["Ir", "3f", 0.5, 0, 0], ["Ir", "6i", 0.5, 0, 0.3372], ["B", "2d", "1/3", "2/3", 0.5], ["B", "4h", "1/3", "2/3", 0.1672]], "relaxed_in": "r²SCAN", "starting_structure": "a calculated one from the Alexandria database"}, "values": {"filled_shells": {"La 5d": {"electrons_per_atom": 2.0, "centre_eV": -3.38, "lower_mark_eV": -7.6, "upper_mark_eV": -1.0}, "La 4f": {"electrons_per_atom": 0.2, "centre_eV": -2.29, "lower_mark_eV": -5.2, "upper_mark_eV": -0.7}, "Ir 5d": {"electrons_per_atom": 7.8, "centre_eV": -3.54, "lower_mark_eV": -6.9, "upper_mark_eV": -1.3}, "B 2p": {"electrons_per_atom": 2.5, "centre_eV": -5.05, "lower_mark_eV": -8.2, "upper_mark_eV": -1.6}}, "states_at_the_fermi_level_per_eV_per_atom": 0.22, "mean_states_per_eV_per_atom_in_ranges_from_the_fermi_level": {"−1.5 to 0 eV": 0.45, "−0.3 to 0 eV": 0.22, "0 to 0.3 eV": 0.19, "0 to 1.5 eV": 0.25}, "shares_at_the_fermi_level_percent": {"Ir 5d": 43, "B 2p": 20, "La 5d": 19, "La 4f": 2, "the rest": 15}, "states_at_the_fermi_level_per_eV_per_atom_of_its_element": {"La 5d": 0.35, "La 4f": 0.041, "Ir 5d": 0.18, "B 2p": 0.12}}, "ground_state": {"method": "r²SCAN", "program": "our DFT code", "energy_above_hull_meV_per_atom": 0, "magnetic_order": "none"}, "notes_on_the_results": {"notes": ["Within 1.5 eV of the Fermi level the density of states, per eV and atom and averaged over about 0.1 eV, is highest (1.07) at the lower end of that range. Within 1.5 eV of the Fermi level it is lowest (0.11) at +0.60 eV."]}, "run_times": {"this_property": ["Our DFT code, r²SCAN single point with density of states (17 atoms, 196 k-points, 1,352-point k-mesh for the density of states): 22 s on 16 vCPUs (AMD EPYC)."]}}